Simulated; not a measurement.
{"film": "NiSi2", "face": "NiSi₂(111)", "precursor": "Ni(CH2CHCH2)2", "co_reactants": ["SiH3CH3"], "about": "A calculated cycle of thermal atomic layer deposition (ALD), in growth on one face of the film itself, so it says nothing of nucleation on another material. Its values are calculated, and use a measurement only where they say so. The precursor and the process may never have been tried, and volatility wasn't calculated. * marks an adsorbed species, (g) a gas and (s) a solid. Formulas show which atoms are joined, and no multiple bonds.", "caveat": "In rev-vdW-DF2's tests of this slab with Cl, CO and an adatom, a finer k-mesh than the energies' moved an energy of adsorption by up to 0.02 eV (2.5%), a wider cell (where the site was the same) by 0.009 eV (1.1%), and more held layers by 0.01 eV (1.2%), where the percentages are of those energies' mean size.", "series": ["Thermal ALD on NiSi₂(111) with SiH3CH3, in which the metal's precursor changes", "Thermal ALD on NiSi₂(111) from Ni(CH2CHCH2)2, in which the co-reactant changes", "Thermal ALD from Ni(CH2CHCH2)2 and SiH3CH3, in which the film or its face changes"], "conditions": "Ni(CH2CHCH2)2 at 10 Pa for 2 s, then SiH3CH3 at 100 Pa for 10 s, each followed by 5 s in vacuum.", "method": {"slab": "The slab was cut from the crystal at rev-vdW-DF2's lattice (a = 5.437 Å), and is 10.9 Å thick, with its lowest 50% of atoms held and Si outermost. In rev-vdW-DF2 it had the lowest surface energy of 18 endings of 9 low-index faces that aren't polar, each in its smallest cell, at chemical potentials midway between those of the film's equilibria with its two neighbouring solids.", "dft": "Plane-wave PAW DFT in our DFT code. Each adsorbed fragment and each step was calculated alone on a slab about 11 to 14 Å wide. Learned potentials proposed poses and paths, and rev-vdW-DF2 gave the structures and the adsorbates' harmonic vibrations. r²SCAN+rVV10, optB88-vdW and RPBE are single points on those. optB88-vdW is close kin to rev-vdW-DF2, so their agreement shows little. RPBE has no dispersion, and can leave a molecule unbound on those structures, which acts as a false barrier to its landing, so its kinetics means little for bulky precursors.", "network": "The steps were listed by rule: the loss of each ligand, the scissions of small fragments, chosen transfers of H and of ligands, and the ways to volatile products. A step outside that list may be faster. A metal complex or silane that any of our cycles doses is taken only in the pose in which it lands, even where a step makes it on the face. Some have a form that is lower by 0.2 to about 2 eV, so such a step can be far too slow. A larger ligand breaks down only by the one or two routes that a rough search with the learned potential PET-MAD found easiest, and takes H in one order. That choice matters: for one Ru precursor, adding other cycles' carbon fragments cut the growth 7 to 600 times, and the precursor's own deposition thousands of times.", "rates": "Harmonic transition-state theory, on the adsorbates' own modes less a saddle's lowest, with those under 50 cm⁻¹ raised to that, and ideal gases with their full entropy. There's no tunnelling, and equivalent paths count once. Diffusion and a molecule's landing in its adsorbed state are assumed to have no barrier. An atom joins or leaves a solid, with no barrier, as a bare adatom. On a flat face a lone one usually lies well above the solid, so the last ligand may leave more easily at a real step or island. A metal atom can also do so with one of the face's O, as at a kink, and in a further run with one halogen. Either can give etching, which may or may not be real. Where DFT's layers of a compound film's own elements, or of Al or Zn, gather into islands, atoms also pass straight between those and the solids, which can speed etching as well as growth, though a step's values are a lone adatom's. Other atoms first have to leave theirs.", "simulation": "Our own mean-field rate equations, with 15 sites a nm² and nothing fitted to measurements, ran from the clean face for up to 100 cycles. Residues can go on building up for thousands, so even a growth that isn't marked as still changing may later fall, or stop. By-products never return, one with a metal, Si or B but no C or H leaves no faster than its vapour pressure in that functional allows (where it isn't also a reactant, and the calculated solids and 100 Pa of O2 can make it up; RPBE's is often many powers of ten above the others', and can give false etching), and the face keeps its structure. In a cycle, residues stay on top and block the face, and a solid that their chemical potentials favour is only noted. The precursor was also run by itself, on the steps that all its cycles on this face share, and once more with its metal's carbides, nitrides, oxides and phosphides free to grow and one atomic layer of the film within reach. Any carbon of its own can also become graphite, with no barrier, in a third such run, and in no other. In those three its own O, and its N except on a nitride, are crowded as its other fragments are. No other solid has a surface of its own, so the model can miss the growth of an oxide that ends a real window. The cycles ended sooner only where they repeated exactly, or were very slow to integrate. Any others are marked as still changing if their deposit varied by over 5% plus 0.005 atoms a nm² in the last 30, unless they swing. A swing's mean can depend on the time steps. The metal and each calculated compound of the film's two elements can grow, with no barrier to nucleation or to mixing, though a bare metal atom reaches a compound only through its pure solid, and one atomic layer of the earlier film can react in each cycle, or in the whole of a reactant's run by itself. Many windows rest on that depth. Si or B that nothing takes up stays adsorbed, so its dose limits itself by assumption. Bare foreign adatoms that are under 1e-20 a site name no solid, unless the face also holds islands of them, or bare carbon chains.", "crowding": "A fragment's binding weakens as in DFT's layers of it, or of one with the same two or more atoms other than H, and steeply beyond the densest, which a small cell can make too sharp for a large ligand. Any other, and NH3, is raised by the layer's spreading pressure times its van der Waals footprint, and if it's volatile by at most its binding. Any attraction in DFT's layers is left out, unless single atoms gather into islands. A gas with a calculated vapour pressure counts as volatile above 1e-4 Pa, a sharp switch that can itself start or stop the growth. Only this cycle's own layers lend their curves, so another cycle on this face may crowd the same fragment differently. A molecule that may lie on top of the layer takes almost no room, so one that evaporates slowly can pile up past a layer. A metal complex's saddle is raised as its reactants are, and any other by the mean of its two sides. There are no hydrogen bonds between unlike species, so NH3 and H2O are hindered too much. In 5678 of our rev-vdW-DF2 calculations of a fragment or a saddle in a layer of another, made after this rule was chosen, the mean rise was 0.52 eV, and 0.80 eV by this rule, whose mean error was 0.50 eV (77% of the rises' mean size). 40% of those layers were of O, CO, Cl or F, and 75% on pure metals. A full layer can jam, since a step's products need their whole size in it, which can give a false lack of growth. Growth can be very sensitive to those sizes: making one residue 7% smaller cut one cycle's a hundredfold, and giving fragments that differ only in H their own sizes, in place of one, moved some onsets by over 200 K, in several functionals alike. The model also assumes that H crowds only H, that bare metal atoms crowd only each other, that a co-reactant's own O, N, halogen, Si, B, Al or Zn species crowd only each other (but for O beside a halide or oxide precursor), and that all the rest crowd each other. In DFT's layers those groups do crowd each other. The assumption stands in for a real layer's defects and for reactions on top of it, so the groups' amounts can add up to more than a real face holds. One further run has a single group. Where a layer was calculated in two cells, and its lone fragment binds more strongly in the wider one than in the narrower, that gain is left out, as is any smaller repulsion."}, "checks_against_measurements": ["This model missed our pass mark against published processes (70% of each outcome right, and temperatures within 50 K, better than guessing their median and 75% in order). So did an earlier version, whose cases guided its changes. It ran at its own doses, on flat faces, and is fitted to no case, but wasn't built blind to any. Growth counted, self-limited or not, at any temperature that the paper tried, unless one foreign solid stayed favoured. The figures are rev-vdW-DF2's. Its new cases are too few for a pass. Of 6 processes that grew the metal, it grew it in 3, but all of those are just old cases with one more dose. In 6 that grew an oxide or a nitride, it grew no metal, but nothing else either. For 7 precursors, its temperatures of decomposition were a mean 219 K from the published ones (42% of the absolute temperature; +162 K with its sign), or 120 K (23%; +40 K) if their carbon can become graphite, against 85 K for guessing their median. Many of the published ones are only upper bounds, and one is disputed. On the old cases, which are no test of the changes, it grew the metal in 19 of the 24 that did (RPBE in 4, and rev-vdW-DF2 in 2 if every adsorbate crowds every other), and wrongly in 3 of the 11 that didn't. It was off by 78 K (16%; +58 K) in 18 lowest reported temperatures of growth, against 47 K for guessing, and by 267 K (50%; +255 K) in 8 of decomposition, or 126 K (24%; +37 K) with graphite, against 86 K. Temperatures outside 50 to 650 °C count as those ends, and without graphite 9 of the 15 precursors didn't decompose below 650 °C. Most of the processes that grew the metal burn the ligands of Ru, Rh or Ir, and none confirms the model's growth from a chloride, or of a silicide or an aluminide.", "Against the tabulated enthalpies of 26 whole reactions of 12 precursors (halides, carbonyls and RuO₄), for each molecule of precursor, the mean absolute error was 1.57 eV (47% of the mean size) in rev-vdW-DF2, 1.59 (47%) in r²SCAN+rVV10, 1.94 (57%) in optB88-vdW and 1.76 (52%) in RPBE. Every one was too far uphill in every method, so the methods' spread doesn't show this error. VASP repeated three of them in all but RPBE, and was a further 0.05 to 0.36 eV uphill (2% to 13% of the error). In rev-vdW-DF2, 93 differences between them of over 0.3 eV (5.1 on average) were 15% off, and 95% had the right sign. So rev-vdW-DF2 missed our pass mark (0.5 eV and 15%). For 3 that burn two precursors' ligands, the mean absolute error was 5.53 eV (8.9% of the mean size) in rev-vdW-DF2, 4.46 (7.1%) in r²SCAN+rVV10, 5.67 (9.1%) in optB88-vdW and 4.88 (7.8%) in RPBE. So rev-vdW-DF2 missed our pass mark (the same).", "Against 15 barriers of small molecules on Ru, Rh, Ir and NiAl, derived from measurements (three are those of functionals that match molecular beams, one of them RPBE), the mean absolute error was 0.41 eV (46% of the mean size) in rev-vdW-DF2, 0.50 (55%) in r²SCAN+rVV10, 0.35 (39%) in optB88-vdW and 0.16 (18%) in RPBE. On average rev-vdW-DF2 put the 7 from the gas 0.56 eV (77%) too low, the 5 splittings on the surface 0.29 eV (31%) too low and the 3 recombinations 0.28 eV (22%) too high. In rev-vdW-DF2, 29 differences between them of over 0.2 eV (0.87 on average) were 58% off, and 86% had the right sign. So rev-vdW-DF2 missed our pass mark (0.2 eV and 25%, with differences under 50% off and 85% right in sign). RPBE met it. Trends between faces are barely tested. No measured case had a halogen, a precursor or a large ligand, or was on Mo or a silicide.", "Against 9 binding energies of H, O and small molecules on Ru, Rh and Ir, derived from measurements, the mean absolute error was 0.33 eV (29% of the mean size) in rev-vdW-DF2, 0.49 (43%) in r²SCAN+rVV10, 0.33 (29%) in optB88-vdW and 0.29 (25%) in RPBE. In rev-vdW-DF2, all of them were too strong. RPBE's error is mostly that of NH₃ and two alkanes, which it binds too weakly or not at all. In rev-vdW-DF2, 7 differences between them of over 0.2 eV (0.61 on average) were 25% off, and 100% had the right sign. So rev-vdW-DF2 missed our pass mark (0.2 eV and 25%, with differences under 50% off and 85% right in sign). Trends between faces are barely tested. No measured case had a halogen, a precursor or a large ligand, or was on Mo or a compound."], "this_network": {"fragments": 44, "steps": {"with a saddle": 64, "with no saddle on their lowest proposed path": 3}, "layers": 11}, "how_steps_are_given": "Each functional's list is the reaction energy and the barrier (electronic, in eV), and log10 of the rate constant per second at 200, 300 and 400 °C. All are for the bare face, and count from reactants that lie apart, so crowding changes them. A rate is the constant times each reactant's coverage, and a landing's is for one site at its dose's pressure. The bonds and the prefactor are rev-vdW-DF2's, and the prefactor goes with the electronic barrier at 300 °C. The lists of fastest steps rank only scissions, chosen transfers and desorption, and not additions or most other reverse steps, which may be faster.", "cycle": {"simulation": "rev-vdW-DF2's at 225 °C", "outcome": "self-limited growth, off the film's composition, with solid C favoured", "its last cycle's balance for each Ni atom, to two figures, without traces but with side reactions, which an endless supply of gas can make huge": "Ni(CH2CHCH2)2(g) + 0.58 SiH3CH3(g) → 0.034 Ni3Si2(s) + 0.38 Ni2Si(s) + 0.13 NiSi(s) + 1.2 CH3CHCH2(g) + 0.78 CH2CCH2(g) + 0.65 H2(g) + 0.57 CH3(g)", "route": "One closed route along that cycle's net flows, for one unit of Ni2Si. Others run beside it, so its net reaction needn't be the balance.", "net": {"reaction": "2 Ni(CH2CHCH2)2(g) + SiH3CH3(g) → Ni2Si(s) + 7/2 CH3CHCH2(g) + 1/2 CH2CCH2(g) + CH3(g)", "electronic energy, and free energy at 200, 300 and 400 °C with each gas at 1 bar, in eV": {"rev-vdW-DF2": [-1.97, -3.55, -3.9, -4.24], "r²SCAN+rVV10": [-2.15, -3.73, -4.08, -4.42], "optB88-vdW": [-1.82, -3.4, -3.75, -4.09], "RPBE": [-1.97, -3.55, -3.89, -4.24]}, "agreement": "The functionals agree on the sign at 300 °C, where they differ by up to 0.33 eV, or 8% of its mean size.", "by_other_methods": {"about": "Enthalpy at 298 K, partly from measurement. The gases and the solid's free atoms are in each method, in Gaussians, with rev-vdW-DF2's vibrations. The atoms condense by their elements' measured enthalpies of sublimation (CRC Handbook, 2000), and a compound forms from its elements in rev-vdW-DF2. It has no spin–orbit coupling, whose lowering of a heavy atom would put deposition further downhill. No rate or simulation uses it. Against the tabulated enthalpies of 12 reductions of gaseous halides and oxides by H₂, the mean absolute error was 0.46 eV (20% of the mean size) in ωB97M-V, 0.55 (23%) in ωB97M(2) and 0.35 (15%) in CCSD(T). So ωB97M-V missed our pass mark (0.5 eV and 15%). On the 26 reactions by which the slabs' methods were checked, the mean absolute error was 0.72 eV (21% of the mean size) in ωB97M-V, 0.85 (25%) in ωB97M(2) and 0.32 (9.4%) in CCSD(T). On the 3 that burn ligands, the mean absolute error was 1.68 eV (2.7% of the mean size) in ωB97M-V, 1.68 (2.7%) in ωB97M(2) and 0.32 (2.1%) in CCSD(T) (on the 1 that gave a value). No scored case had Rh or Ir. The double hybrid ωB97M(2) can break down on Ni and Co complexes: it gives 4.0 eV for Ni(CO)4 → Ni + 4 CO, over twice CCSD(T)'s 1.9. No scored case had Co.", "enthalpy_at_25_°C_eV": {"CCSD(T)": -1.73, "ωB97M-V": -3.36, "ωB97M(2)": 0.24}}}, "doses": [{"dose": "Ni(CH2CHCH2)2", "sum": "2 NiSi(s) + 2 Ni(CH2CHCH2)2(g) + 3 H* → 2 Ni2Si(s) + 7/2 CH3CHCH2(g) + 1/2 CH2CCH2(g)", "steps": [{"step": "Ni(CH2CHCH2)2(g) → Ni(CH2CHCH2)2*", "times": "2", "rev-vdW-DF2": [-2.9, 0.0, 3.8, 3.8, 3.8], "r²SCAN+rVV10": [-3.17, 0.0, 3.8, 3.8, 3.8], "optB88-vdW": [-2.99, 0.0, 3.8, 3.8, 3.8], "RPBE": [-1.52, 0.0, 3.8, 3.8, 3.8]}, {"step": "Ni(CH2CHCH2)2* → Ni(CH2CHCH2)* + CH2CHCH2*", "times": "2", "rev-vdW-DF2": [-0.58, 0.17, 11.3, 11.7, 11.9], "r²SCAN+rVV10": [-0.65, 0.15, 11.5, 11.8, 12.1], "optB88-vdW": [-0.49, 0.15, 11.5, 11.8, 12.0], "RPBE": [-0.61, 0.08, 12.3, 12.5, 12.6], "bonds_at_the_saddle": "Ni–C 2.82 Å", "log10_prefactor": 13.1}, {"step": "Ni(CH2CHCH2)* → Ni* + CH2CHCH2*", "times": "2", "rev-vdW-DF2": [0.27, 0.88, 3.4, 5.0, 6.1], "r²SCAN+rVV10": [0.3, 0.98, 2.3, 4.1, 5.4], "optB88-vdW": [0.24, 0.82, 4.0, 5.5, 6.5], "RPBE": [0.3, 0.82, 4.0, 5.5, 6.5], "bonds_at_the_saddle": "Ni–C 2.02 Å", "log10_prefactor": 12.7}, {"step": "CH2CHCH2* → CH2CCH2* + H*", "times": "1/2", "rev-vdW-DF2": [0.18, 1.29, 1.3, 3.5, 5.0], "r²SCAN+rVV10": [0.05, 1.21, 2.2, 4.2, 5.6], "optB88-vdW": [0.23, 1.4, 0.1, 2.5, 4.2], "RPBE": [0.29, 1.42, 0.0, 2.4, 4.1], "bonds_at_the_saddle": "C–H 1.73 Å", "log10_prefactor": 14.8}, {"step": "CH2CHCH2* + H* → CH3CHCH2*", "times": "7/2", "rev-vdW-DF2": [-0.15, 0.72, 6.9, 8.2, 9.1], "r²SCAN+rVV10": [-0.06, 0.79, 6.1, 7.6, 8.6], "optB88-vdW": [-0.13, 0.76, 6.4, 7.8, 8.8], "RPBE": [-0.24, 0.59, 8.2, 9.3, 10.0], "bonds_at_the_saddle": "C–H 1.38 Å", "log10_prefactor": 14.5}, {"step": "CH3CHCH2* → CH3CHCH2(g)", "times": "7/2", "rev-vdW-DF2": [1.07, 1.07, 7.2, 9.0, 10.3], "r²SCAN+rVV10": [1.23, 1.23, 5.4, 7.6, 9.1], "optB88-vdW": [1.1, 1.1, 6.8, 8.7, 10.1], "RPBE": [0.33, 0.33, 13.0, 13.1, 13.1], "log10_prefactor": 18.4}, {"step": "CH2CCH2* → CH2CCH2(g)", "times": "1/2", "rev-vdW-DF2": [2.04, 2.04, -2.7, 0.9, 3.5], "r²SCAN+rVV10": [2.32, 2.32, -5.7, -1.5, 1.4], "optB88-vdW": [1.99, 1.99, -2.1, 1.4, 3.9], "RPBE": [1.17, 1.17, 6.5, 8.6, 10.0], "log10_prefactor": 18.9}, {"step": "2 NiSi(s) → Ni2Si(s) + Si*", "reaction_energy_eV": {"rev-vdW-DF2": 0.47, "r²SCAN+rVV10": 0.53, "optB88-vdW": 0.39, "RPBE": 0.33}}, {"step": "Ni* → Ni(s)", "times": "2", "reaction_energy_eV": {"rev-vdW-DF2": 0.28, "r²SCAN+rVV10": 0.28, "optB88-vdW": 0.23, "RPBE": 0.4}}, {"step": "1/2 Ni(s) + Si* → 1/2 NiSi2(s)", "times": "4", "reaction_energy_eV": {"rev-vdW-DF2": -0.59, "r²SCAN+rVV10": -0.73, "optB88-vdW": -0.47, "RPBE": -0.49}}, {"step": "2/3 NiSi2(s) → 1/3 Ni2Si(s) + Si*", "times": "3", "reaction_energy_eV": {"rev-vdW-DF2": 0.22, "r²SCAN+rVV10": 0.38, "optB88-vdW": 0.13, "RPBE": 0.14}}]}, {"dose": "SiH3CH3", "sum": "Ni2Si(s) + SiH3CH3(g) → 2 NiSi(s) + CH3(g) + 3 H*", "steps": [{"step": "SiH3CH3(g) → SiH3CH3*", "rev-vdW-DF2": [-0.28, 0.0, 5.1, 5.0, 5.0], "r²SCAN+rVV10": [-0.28, 0.0, 5.1, 5.0, 5.0], "optB88-vdW": [-0.35, 0.0, 5.1, 5.0, 5.0], "RPBE": [0.14, 0.14, 1.3, 1.8, 2.2]}, {"step": "SiH3CH3* → SiH2CH3* + H*", "rev-vdW-DF2": [-0.75, 0.73, 4.8, 6.0, 6.9], "r²SCAN+rVV10": [-0.98, 0.67, 5.4, 6.5, 7.3], "optB88-vdW": [-0.73, 0.81, 3.9, 5.3, 6.3], "RPBE": [-0.61, 0.88, 3.2, 4.7, 5.8], "bonds_at_the_saddle": "Si–H 1.76 Å", "log10_prefactor": 12.5}, {"step": "SiH2CH3* → SiHCH3* + H*", "rev-vdW-DF2": [0.07, 0.76, 4.4, 5.8, 6.7], "r²SCAN+rVV10": [-0.02, 0.85, 3.5, 5.0, 6.1], "optB88-vdW": [0.15, 0.86, 3.4, 4.9, 6.0], "RPBE": [0.12, 0.85, 3.5, 5.0, 6.1], "bonds_at_the_saddle": "Si–H 1.58 Å", "log10_prefactor": 12.5}, {"step": "SiHCH3* → SiCH3* + H*", "rev-vdW-DF2": [-0.04, 0.41, 9.1, 9.8, 10.2], "r²SCAN+rVV10": [-0.09, 0.44, 8.8, 9.5, 10.0], "optB88-vdW": [-0.06, 0.43, 8.9, 9.6, 10.1], "RPBE": [-0.14, 0.37, 9.6, 10.2, 10.6], "bonds_at_the_saddle": "Si–H 2.05 Å", "log10_prefactor": 13.4}, {"step": "SiCH3* → CH3* + Si*", "rev-vdW-DF2": [-0.48, 0.99, 2.5, 4.3, 5.5], "r²SCAN+rVV10": [-0.48, 1.12, 1.2, 3.2, 4.6], "optB88-vdW": [-0.52, 1.01, 2.3, 4.1, 5.4], "RPBE": [-0.39, 1.1, 1.3, 3.3, 4.7], "bonds_at_the_saddle": "C–Si 2.22 Å", "log10_prefactor": 13.0}, {"step": "CH3* → CH3(g)", "rev-vdW-DF2": [2.7, 2.7, -11.1, -6.4, -3.1], "r²SCAN+rVV10": [2.71, 2.71, -11.1, -6.4, -3.1], "optB88-vdW": [2.69, 2.69, -10.9, -6.2, -2.9], "RPBE": [2.29, 2.29, -6.7, -2.7, 0.0], "log10_prefactor": 17.4}, {"step": "Ni2Si(s) + Si* → 2 NiSi(s)", "reaction_energy_eV": {"rev-vdW-DF2": -0.47, "r²SCAN+rVV10": -0.53, "optB88-vdW": -0.39, "RPBE": -0.33}}]}]}, "competing_reactions": {"fastest_steps_of_each_reactant_and_ligand": {"Ni(CH2CHCH2)2*": [{"step": "Ni(CH2CHCH2)2* → Ni(CH2CHCH2)* + CH2CHCH2*", "values": "as above"}, {"step": "Ni(CH2CHCH2)2* + H* → Ni(CH2CHCH2)* + CH3CHCH2*", "note": "Its top is the highest of several saddles.", "rev-vdW-DF2": [-0.73, 0.65, 6.2, 7.5, 8.5], "r²SCAN+rVV10": [-0.71, 0.81, 4.5, 6.2, 7.3], "optB88-vdW": [-0.62, 0.68, 5.9, 7.3, 8.3], "RPBE": [-0.85, 0.54, 7.4, 8.5, 9.3], "bonds_at_the_saddle": "Ni–C 2.75 Å, C–H 1.10 Å", "log10_prefactor": 13.3}, {"step": "Ni(CH2CHCH2)2* → Ni(CH2CHCH2)(CH2CHCH)* + H*", "rev-vdW-DF2": [0.16, 1.34, 0.5, 2.6, 4.2], "r²SCAN+rVV10": [-0.01, 1.38, 0.0, 2.3, 3.9], "optB88-vdW": [0.17, 1.38, 0.1, 2.3, 3.9], "RPBE": [0.18, 1.41, -0.3, 2.0, 3.7], "bonds_at_the_saddle": "C–H 1.62 Å", "log10_prefactor": 14.5}, {"step": "Ni(CH2CHCH2)2* → Ni(CH2CHCH2)2(g)", "rev-vdW-DF2": [2.9, 2.9, -12.0, -6.8, -3.1], "r²SCAN+rVV10": [3.17, 3.17, -14.9, -9.2, -5.2], "optB88-vdW": [2.99, 2.99, -12.9, -7.6, -3.8], "RPBE": [1.52, 1.52, 2.7, 5.3, 7.2], "log10_prefactor": 18.7}], "SiH3CH3*": [{"step": "SiH3CH3* → SiH3CH3(g)", "rev-vdW-DF2": [0.28, 0.28, 12.3, 12.6, 12.8], "r²SCAN+rVV10": [0.28, 0.28, 12.3, 12.6, 12.8], "optB88-vdW": [0.35, 0.35, 11.6, 12.0, 12.3], "RPBE": [-0.14, 0.0, 13.0, 13.1, 13.1], "log10_prefactor": 15.1}, {"step": "SiH3CH3* → SiH2CH3* + H*", "values": "as above"}, {"step": "SiH3CH3* → SiH3* + CH3*", "rev-vdW-DF2": [-0.86, 1.59, -5.0, -2.1, 0.0], "r²SCAN+rVV10": [-1.09, 1.58, -4.8, -2.0, 0.0], "optB88-vdW": [-0.84, 1.68, -5.9, -2.8, -0.7], "RPBE": [-0.67, 1.82, -7.4, -4.1, -1.8], "bonds_at_the_saddle": "C–Si 2.27 Å", "log10_prefactor": 11.9}], "CH2CHCH2*": [{"step": "CH2CHCH2* → CH2CCH2* + H*", "values": "as above"}, {"step": "CH2CHCH2* → CH2CHCH* + H*", "rev-vdW-DF2": [0.25, 1.54, -0.6, 2.0, 3.8], "r²SCAN+rVV10": [0.1, 1.57, -0.9, 1.8, 3.6], "optB88-vdW": [0.21, 1.61, -1.3, 1.4, 3.4], "RPBE": [0.17, 1.52, -0.4, 2.2, 4.0], "bonds_at_the_saddle": "C–H 1.41 Å", "log10_prefactor": 15.5}, {"step": "CH2CHCH2* → CH2CH* + CH2*", "rev-vdW-DF2": [0.81, 1.84, -5.0, -1.7, 0.7], "r²SCAN+rVV10": [0.8, 1.83, -4.9, -1.6, 0.8], "optB88-vdW": [0.77, 1.86, -5.1, -1.8, 0.6], "RPBE": [0.71, 1.95, -6.0, -2.5, 0.0], "bonds_at_the_saddle": "C–C 2.54 Å", "log10_prefactor": 14.6}]}, "the_precursor_alone": {"about": "One dose and purge of the precursor on the clean face at 400 °C, in rev-vdW-DF2's simulation.", "gases_given_off_less_taken_up_per_nm2": {"CH2CCH2(g)": 820, "Ni(CH2CHCH2)2(g)": -820, "CH3CHCH2(g)": 820, "H2(g)": 0.18, "C2H2(g)": 0.05, "CH3(g)": 0.023, "C2H4(g)": 0.011}, "left_on_each_nm2": {"Ni*": 16}, "one_of_its_routes": "Ni(CH2CHCH2)2(g) → Ni(s) + CH3CHCH2(g) + CH2CCH2(g)", "steps": [{"step": "Ni(CH2CHCH2)2(g) → Ni(CH2CHCH2)2*", "values": "as above"}, {"step": "Ni(CH2CHCH2)2* → Ni(CH2CHCH2)* + CH2CHCH2*", "values": "as above"}, {"step": "Ni(CH2CHCH2)* → Ni(CH2CCH2)* + H*", "rev-vdW-DF2": [0.79, 1.73, -3.0, -0.1, 2.0], "r²SCAN+rVV10": [0.78, 1.83, -4.1, -1.0, 1.3], "optB88-vdW": [0.77, 1.74, -3.1, -0.1, 2.0], "RPBE": [0.88, 1.71, -2.7, 0.2, 2.2], "bonds_at_the_saddle": "C–H 2.04 Å", "log10_prefactor": 15.2}, {"step": "Ni(CH2CCH2)* → Ni* + CH2CCH2*", "rev-vdW-DF2": [-0.34, 0.27, 9.9, 10.4, 10.8], "r²SCAN+rVV10": [-0.42, 0.31, 9.5, 10.1, 10.5], "optB88-vdW": [-0.3, 0.21, 10.6, 11.0, 11.3], "RPBE": [-0.29, 0.14, 11.4, 11.6, 11.8], "bonds_at_the_saddle": "Ni–C 2.88 Å", "log10_prefactor": 12.8}, {"step": "CH2CHCH2* + H* → CH3CHCH2*", "values": "as above"}, {"step": "CH3CHCH2* → CH3CHCH2(g)", "values": "as above"}, {"step": "CH2CCH2* → CH2CCH2(g)", "values": "as above"}, {"step": "Ni* → Ni(s)", "values": "as above"}]}, "by_thermodynamics": {"about": "Each reactant's most favourable overall reaction by itself or with the film, whatever its rate, among the calculated solids and this network's gases, by rev-vdW-DF2's free energy at 300 °C.", "Ni(CH2CHCH2)2": {"reaction": "7 NiSi2(s) + Ni(CH2CHCH2)2(g) → 8 NiSi(s) + 6 SiC(s) + 5 H2(g)", "electronic energy, and free energy at 200, 300 and 400 °C with each gas at 1 bar, in eV": {"rev-vdW-DF2": [-5.51, -8.08, -8.41, -8.75], "r²SCAN+rVV10": [-5.16, -7.73, -8.06, -8.4], "optB88-vdW": [-6.1, -8.66, -8.99, -9.33], "RPBE": [-2.98, -5.55, -5.88, -6.22]}, "agreement": "The functionals agree on the sign at 300 °C, where they differ by up to 3.11 eV, or 40% of its mean size."}, "SiH3CH3": {"reaction": "SiH3CH3(g) → SiC(s) + 3 H2(g)", "electronic energy, and free energy at 200, 300 and 400 °C with each gas at 1 bar, in eV": {"rev-vdW-DF2": [-0.01, -1.2, -1.38, -1.57], "r²SCAN+rVV10": [0.08, -1.11, -1.29, -1.48], "optB88-vdW": [0.03, -1.17, -1.35, -1.53], "RPBE": [0.6, -0.59, -0.77, -0.96]}, "agreement": "The functionals agree on the sign at 300 °C, where they differ by up to 0.61 eV, or 51% of its mean size."}}, "decomposition_in_the_gas": {"method": "Single points in Gaussian bases in our DFT code, on PBE0-D3(BJ) structures, for the single steps that a search with the learned potential OrbMol-v2 found likeliest. Saddles have transition-state theory's rates, and bonds that break without one a ceiling, from rejoining at every collision. The rates are for 10 Pa of the vapour in 100 Pa of N2, and are forward ones alone, so less is lost where the products rejoin. Surfaces, chains and routes of several steps aren't counted, and can be far faster. Against 5 measured rates of silanes' and aluminium alkyls' eliminations at high pressure, the rates were off by a mean factor of 18.1 in ωB97M-V, 19.8 in PBE0-D3(BJ) and 86.0 in r²SCAN-D4. As free-energy barriers, in ωB97M-V, 8 differences between them of over 0.2 eV (0.68 on average) were 29% off, and 100% had the right sign. So ωB97M-V missed our pass mark (tenfold, with differences under 50% off and 85% right in sign). No transition metal's rate was checked, nor the slowing at low pressure. These rates aren't in the simulation.", "Ni(CH2CHCH2)2": {"fastest_at_400_°C": "Ni(CH2CHCH2)2 → Ni + CH2CHCH2CH2CHCH2", "doubts": ["Some of these results are doubtful; see the notes after them."], "log10 of a ceiling on the calculated channels' forward rate per second at 200, 300 and 400 °C": {"ωB97M-V": [-9.1, -4.5, -1.2], "PBE0-D3(BJ)": [-11.0, -6.0, -2.5], "r²SCAN-D4": [-18.6, -11.8, -7.0], "ωB97M(2)": [-25.7, -17.7, -12.1], "CCSD(T)": [-18.4, -12.1, -7.7]}, "notes_on_the_results": {"doubts": ["The fastest channel, Ni(CH2CHCH2)2 → Ni + CH2CHCH2CH2CHCH2, needs a change of spin, so its real rate may be lower by many powers of ten.", "ωB97M-V's energy of Ni(CH2CHCH2)2 → Ni + CH2CHCH2CH2CHCH2 is 84 kJ/mol below CCSD(T)'s 334 (both electronic), so the main value is unsure.", "The energy of Ni(CH2CHCH2)2 → Ni + CH2CHCH2CH2CHCH2 by ωB97M(2) lies 66 kJ/mol outside the other functionals' 250 to 357 (all electronic). Either side may be wrong."]}}, "SiH3CH3": {"fastest_at_400_°C": "SiH3CH3 → SiHCH3 + H2", "doubts": ["This molecule is one of the check's. At 915 °C and high pressure, ωB97M-V's rate for single molecules is 1.8 times too slow."], "log10 of the calculated channels' forward rate per second at 200, 300 and 400 °C": {"ωB97M-V": [-14.1, -9.2, -5.7], "PBE0-D3(BJ)": [-12.9, -8.2, -4.9], "r²SCAN-D4": [-12.6, -7.9, -4.7], "ωB97M(2)": [-15.1, -10.0, -6.4], "CCSD(T)": [-14.6, -9.5, -6.0]}}}}, "simulated_growth": {"about": "Simulated every 25 °C. Growth is the metal's atoms a nm² in the last cycle, and counts from 0.15. It's unlimited, as in chemical vapour deposition, if it's over 30 or if a dose of the precursor by itself still deposits over a quarter as much after 200 to 1,900 s of it, on the shared steps, which lack any traps or routes that this cycle's add. That deposit may then still be changing, by tenfold or more. What one reactant deposits otherwise is named at about that share, and etching is a net loss of the metal. Such rates assume an endless supply of gas. Self-limited growth needn't be saturated, since the cycle may clear the residues that stop a reactant by itself. A window is where growth is self-limited, the metal's share of the deposit is within 9 at.% of the film's, the precursor doesn't go on depositing with its residues, and no foreign solid is named. One is named only if it's favoured at the end of every dose (in unlimited growth, of the precursor's), among the elements and the incomplete set of compounds, nearly all binary, that were calculated. The face also has to hold over one atom a nm² of each of its foreign elements, even if only in whole ligands, so a solid may be favoured within a window too. Of several, the one that gains most for each of its atoms is named, though another may be more stable. Wherever growth passed those tests as self-limited, up to five cycles were also run with the precursor's dose 100 times as long, and likewise with that of any co-reactant with Al or Zn. The precursor's part of a deposit is its metal, and that co-reactant's is all the rest. Unless that part was then under 4.5 atoms a nm², or under 7.5 times the usual growth, whole runs followed with the dose 10 and 100 times as long, and one that swings gives its mean. A rise from one length to the next is steep if each usual dose's length adds over 0.15 atoms a nm², and over a quarter of the usual growth. Growth doesn't count as self-limited where that part passes 45 atoms a nm² (80 for the precursor on a metal, with a co-reactant of Si or B, or with one of Al or Zn where the precursor alone deposits under 0.15) with or after a steep rise, even if it then levels off. Where the hundredfold dose gave under 45, but over 13.5 and over 22.5 times the usual growth, a dose 1,000 times as long was run too, which counts only if its own rise is steep. All those runs start from the clean face, which a longer dose can poison sooner, so a rise can be missed. The amounts are given up to 400 °C, and not for the further runs. All four functionals put every checked deposition from a halide, a carbonyl or RuO4 too far uphill, by about half of its enthalpy's mean size, so a lack of growth, or etching, may be false even where they agree.", "doubt": "Any metal from the precursor by itself grows at this compound face's rates, though it would soon cover the face, so such growth may be false. The precursor's carbon has no sink in the model's main runs, so any that stays shuts the face, and limits the growth by assumption. A lack of deposition by the precursor alone, or a window's upper end, is therefore no sign that it's stable. In the other limit, if its carbon can also become graphite with no barrier, which may be too easy, the precursor alone first goes on depositing at 250 °C in rev-vdW-DF2. Only bare C atoms and chains become graphite, so any other fragments can jam the face, and delay that by over 100 K. At 225 °C in RPBE, where no growth is given, Ni starts to deposit within 200 more cycles, though perhaps not as the pure film. A functional was run so long at one temperature at most, so growth may start late at others too. Near or below the simulated amounts of Ni*, CH2CHCH2* and CH3*, DFT's layers rebuild the face or react, so their saturation is unsure, and a real face may go on reacting.", "rev-vdW-DF2": {"outcomes": {"50 to 125 °C": "no growth of NiSi2", "150 °C": "no growth of NiSi2, with solid C favoured", "175 to 250 °C": "self-limited growth, off the film's composition, with solid C favoured", "275 to 650 °C": "unlimited growth, off the film's composition, with solid C favoured"}, "°C": [100, 150, 200, 250, 300, 350, 400], "Ni in a cycle": [0.031, 0.02, 0.48, 3.0, 8.5, 86, 800], "Si in a cycle": [0.015, 0.0091, 0.26, 1.5, 3.9, 8.7, 18], "Ni from the precursor alone, with no sink for its carbon": [0.013, 0.018, 0.018, 0.42, 8.0, 89, 800], "Ni from the precursor alone, if its residues can form solids, and its carbon graphite, with no barrier": [0.013, 0.018, 0.018, 0.42, 8.0, 89, 800], "atoms a nm² in a cycle with longer doses of Ni(CH2CHCH2)2": {"250 °C": {"times as long": [1, 10, 100], "Ni": [3.0, 4.6, 33], "Si": [1.5, 1.5, 1.5]}}, "still_changing_in_the_last_cycle": "75 °C", "earlier_cycles_that_did_grow_where_the_last_doesn't,_if_ten_or_more": {"100 °C": 16, "125 °C": 19, "150 °C": 58}, "C left in broken ligands by its first dose": [9.4, 0.98, 3.1, 1.8, 0.13, 0, 0], "at_150_°C_where_the_cycles_give_no_growth": {"left_on_each_nm2": {"CH3*": 7.7, "Ni*": 5.0, "SiCH3*": 2.4, "CH2CHCH*": 0.12}, "most_limiting_step": "SiCH3* → CH3* + Si*, in the dose and purge of SiH3CH3. Its barrier on the bare face is 0.99 eV. Made ten times faster both ways, it raises the growth a few cycles later from 0.02 to 0.083, the most of 2 tried that pile up no residue. Over the last 20 of 200 more cycles the mean growth is 0.081 with that haste, and 0.026 without."}}, "r²SCAN+rVV10": {"outcomes": {"50 to 150 °C": "no growth of NiSi2", "175 to 200 °C": "self-limited growth, off the film's composition", "225 to 250 °C": "self-limited growth, off the film's composition, with solid C favoured", "275 °C": "self-limited growth, off the film's composition, with solid C favoured; a dose converts or removes nearly all of the main solid within reach, so the amounts may depend on that assumed depth", "300 to 325 °C": "unlimited growth, off the film's composition, with solid C favoured; a dose converts or removes nearly all of the main solid within reach, so the amounts may depend on that assumed depth", "350 to 650 °C": "unlimited growth, off the film's composition, with solid C favoured"}, "°C": [100, 150, 200, 250, 300, 350, 400], "Ni in a cycle": [0, 0.03, 1.2, 7.2, 17, 46, 250], "Si in a cycle": [0, 0.014, 0.59, 3.3, 8.0, 20, 42], "Ni from the precursor alone, with no sink for its carbon": [0, 0.006, 0.017, 0.49, 5.0, 40, 250], "Ni from the precursor alone, if its residues can form solids, and its carbon graphite, with no barrier": [0, 0.006, 0.017, 0.49, 5.0, 40, 250], "atoms a nm² in a cycle with longer doses of Ni(CH2CHCH2)2": {"275 °C": {"times as long": [1, 10, 100], "Ni": [11, 18, 150], "Si": [5.2, 5.1, 5.2]}}, "still_changing_in_the_last_cycle": "50 and 150 °C", "earlier_cycles_that_did_grow_where_the_last_doesn't,_if_ten_or_more": {"50 °C": 13, "75 °C": 21, "150 °C": 40}, "C left in broken ligands by its first dose": [11, 9.3, 7.3, 0.61, 0.51, 0.8, 0.36], "at_150_°C_where_the_cycles_give_no_growth": {"left_on_each_nm2": {"Ni*": 12, "CH3*": 7.6, "SiCH3*": 5.5, "H*": 0.11}, "most_limiting_step": "SiCH3* → CH3* + Si*, in the dose and purge of SiH3CH3. Its barrier on the bare face is 1.12 eV. Made ten times faster both ways, it raises the growth a few cycles later from 0.028 to 0.076, the most of 4 tried that pile up no residue. Over the last 20 of 200 more cycles the mean growth is 0.076 with that haste, and 0.025 without."}}, "optB88-vdW": {"outcomes": {"50 to 125 °C": "no growth of NiSi2", "150 to 175 °C": "no growth of NiSi2, with solid C favoured", "200 to 225 °C": "self-limited growth, off the film's composition, with solid C favoured", "250 to 275 °C": "unlimited growth, off the film's composition, with solid C favoured", "300 °C": "growth, off the film's composition, with solid C favoured; the deposit rises steeply with a longer dose of Ni(CH2CHCH2)2, to several layers", "325 to 650 °C": "unlimited growth, off the film's composition, with solid C favoured"}, "°C": [100, 150, 200, 250, 300, 350, 400], "Ni in a cycle": [0, 0.021, 0.34, 2.3, 7.9, 74, 420], "Si in a cycle": [0, 0.0064, 0.19, 1.1, 3.1, 7.0, 14], "Ni from the precursor alone, with no sink for its carbon": [0.021, 0.019, 0.015, 0.63, 0.3, 73, 410], "Ni from the precursor alone, if its residues can form solids, and its carbon graphite, with no barrier": [0.021, 0.019, 0.015, 0.63, 0.3, 74, 420], "atoms a nm² in a cycle with longer doses of Ni(CH2CHCH2)2": {"300 °C": {"times as long": [1, 10, 100], "Ni": [7.9, 58, 270], "Si": [3.1, 3.1, 3.1]}}, "still_changing_in_the_last_cycle": "100 and 150 °C", "earlier_cycles_that_did_grow_where_the_last_doesn't,_if_ten_or_more": {"125 °C": 11, "150 °C": 85, "175 °C": 35}, "C left in broken ligands by its first dose": [9.4, 9.5, 3.7, 5.2, 6.7, 2.4, 0.13], "at_175_°C_where_the_cycles_give_no_growth": {"left_on_each_nm2": {"CH3*": 7.0, "Ni*": 3.4, "SiCH3*": 2.2, "CH2CHCH*": 0.68}, "most_limiting_step": "None was confirmed. Making SiCH3* → CH3* + Si* ten times faster both ways raises the growth a few cycles later from 0.13 to 0.35, the most of 4 tried that pile up no residue, but that gain fades. Over the last 20 of 200 more cycles the mean growth is 0.073 with that haste, and 0.076 without. No other step was followed so long."}}, "RPBE": {"outcomes": {"50 to 100 °C": "no growth of NiSi2", "125 to 225 °C": "no growth of NiSi2, with solid C favoured", "250 to 350 °C": "unlimited growth, off the film's composition, with solid C favoured", "375 to 650 °C": "unlimited growth, off the film's composition"}, "°C": [100, 150, 200, 250, 300, 350, 400], "Ni in a cycle": [0, 0, 0.039, 2.2, 12, 140, 1200], "Si in a cycle": [0, 0, 0, 0, 0, 0, 0], "Ni from the precursor alone, with no sink for its carbon": [0, 0.023, 0.029, 1.4, 12, 140, 1200], "Ni from the precursor alone, if its residues can form solids, and its carbon graphite, with no barrier": [0, 0.023, 0.029, 1.4, 12, 140, 1200], "still_changing_in_the_last_cycle": "125 to 150 and 200 °C", "earlier_cycles_that_did_grow_where_the_last_doesn't,_if_ten_or_more": {"225 °C": 26}, "C left in broken ligands by its first dose": [9.4, 6.4, 1.7, 4.7, 7.1, 8.9, 0], "at_225_°C_where_the_cycles_give_no_growth": {"left_on_each_nm2": {"Ni*": 8.5, "CH2CHCH*": 2.2, "Ni(CH2CHCH2)*": 0.47}, "Ni in a cycle, as the mean of the last 20 of 200 more": 0.76, "most_limiting_step": "Ni(CH2CHCH2)* → Ni(CH2CCH2)* + H*, in the dose and purge of SiH3CH3. Its barrier on the bare face is 1.71 eV. Made ten times faster both ways, it raises the growth a few cycles later from 0.0035 to 1.1, the most of 7 tried that pile up no residue. Over the last 20 of 200 more cycles the mean growth is 2.8 with that haste, and 0.76 without."}}, "rev-vdW-DF2, if every adsorbate crowds every other": {"50 to 150 °C": "no growth of NiSi2", "175 to 225 °C": "no growth of NiSi2, with solid C favoured", "250 °C": "no growth of NiSi2", "275 to 400 °C": "unlimited growth, off the film's composition, with solid C favoured", "425 to 650 °C": "unlimited growth, off the film's composition"}}, "one_simulated_cycle": {"about": "Cycle 37 of rev-vdW-DF2's simulation at 225 °C, on each nm². Only the largest amounts are given.", "doses": [{"dose": "Ni(CH2CHCH2)2", "gases_given_off_less_taken_up": {"Ni(CH2CHCH2)2(g)": -1.2, "CH3CHCH2(g)": 1.2, "CH2CCH2(g)": 0.95, "CH3(g)": 0.26}, "left_after_its_purge": {"CH3*": 7.8, "SiCH2CHCH2*": 0.3, "SiCH3*": 0.057}, "change_in_solids": {"Ni2Si(s)": 1.4, "NiSi(s)": -1.1, "Ni3Si2(s)": -0.18}}, {"dose": "SiH3CH3", "gases_given_off_less_taken_up": {"H2(g)": 0.8, "SiH3CH3(g)": -0.71, "CH3(g)": 0.44, "CH3CHCH2(g)": 0.31}, "left_after_its_purge": {"CH3*": 7.8, "SiCH3*": 0.31, "H*": 0.22}, "change_in_solids": {"NiSi(s)": 1.3, "Ni2Si(s)": -0.97, "Ni3Si2(s)": 0.22}}]}, "simulated_window_up_to_400_°C": {"rev-vdW-DF2": "none", "r²SCAN+rVV10": "none", "optB88-vdW": "none", "RPBE": "none", "agreement": "No functional has one.", "rev-vdW-DF2, if every adsorbate crowds every other": "none", "self-limited growth, without the window's other conditions": {"rev-vdW-DF2": "175 to 250 °C", "r²SCAN+rVV10": "175 to 275 °C", "optB88-vdW": "200 to 225 °C", "RPBE": "none"}}}